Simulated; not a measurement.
{"defect": "one of the stack's own As–As bonds", "passivant": "NH", "place": "1.2 Å into the In₀.₅Ga₀.₅As from interface 1, the upper As-terminated (001) face of In₀.₅Ga₀.₅As under Al₂O₃", "stack": "Al₂O₃ on As-terminated In₀.₅Ga₀.₅As(001)", "series": ["the passivants of one bond (at As100–As103, one of the stack's own As–As bonds) in a stack of Al₂O₃ on As-terminated In₀.₅Ga₀.₅As(001), by the passivant"], "model": "The clean cell has 247 atoms and is 11.8 × 11.7 Å in the plane. It repeats 20 Å of In₀.₅Ga₀.₅As and 12 Å of amorphous Al₂O₃, with no vacuum. The cell is a periodic stack of 20 Å of In₀.₅Ga₀.₅As(001), at its own r²SCAN lattice in the plane, and 12 Å of amorphous Al₂O₃, of about 3.2 g/cm³. The alloy is ordered, with In and Ga in alternate planes that are normal to the interface. The channel's two faces have 13 As–Al and 4 As–H bonds, and 4 As–As between their own atoms. The film has just enough oxygen to close every shell. The learned potentials NEP89 and PET-MAD melted the film and cooled it over about 110 ps, with restraints that kept the faces' chosen bonds, the layers and a small dipole, and kept it from crystallising. It was chosen from several such quenches for a clean gap and a weak field in the channel, in r²SCAN. r²SCAN made and undid 12 defects in it, to let it settle, and relaxed its atoms and its period. A real interface has many local structures, and this is only one model. Its faces' As was allowed to bond to the film's metal but not to O, which sets a large dipole. Seven As atoms there are threefold. In HSE06 the film's bands, and probably its defects' levels with them, lie 1.7 eV lower against the channel than on a cation-terminated (001) face, and the barrier for electrons is 1.1 eV in place of 2.8. Measured barriers are nearer the latter.", "method": "Plane-wave PAW DFT in our DFT code, with waves that fade out about a cutoff of 510 eV and end at 561, the one k-point (¼, ¼, ¼) and 0.01 eV of Gaussian smearing. The meta-GGA r²SCAN and the screened hybrid HSE06 each relaxed all the atoms, at a fixed lattice. The learned potential PET-MAD, which knows no charge, relaxed 44 starts of the bare defect and 106 with the passivant, and proposed their forms. Rough neutral single points, and then the relaxed states' orbitals, suggested which charges could be stable with the Fermi level between about -1.6 and 1.4 eV on HSE06's scale below. No charge past ±4 was tried, nor past ±2 in a cell that differs from the clean one only by an O atom or an added H. r²SCAN relaxed the likeliest forms, and any that were built by rule, with the charge +2, +1 or 0 when bare and +4, +3, +2, +1 or 0 with the passivant. In each charge that the bare defect or the passivated one held, it also relaxed any new form among the lowest two that another learned potential found from those forms and 32 or more distortions. For the bare and the passivated defect that search had two rounds, whose starts and forms are counted together, repeats included. The second had more and other distortions, and handed up to twice as many forms to r²SCAN. HSE06 relaxed the lowest of them, and further starts. Each charge's lowest state was then solved again with a free spin and a search for lower electronic states. A charge counts only if it stays at the defect, and its periodic images are removed by this study's own solution of Komsa and Pasquarello's model for layered dielectrics. The single points are only of the charges that HSE06 holds. So small a cell can't show a shallow level. A layer's band edges are calculated apart, in the same functional on a k-mesh, and lined up by the potential at its inner atoms. They are the bulk material's, and lack a thin layer's confinement, though a monolayer's are those of the lone sheet. A crystal's have r²SCAN's shift from spin–orbit coupling, which nothing else has, and a glass's lie in the tails of its bands. No energy has vibrations or temperature.", "known_errors": "Against 10 measured activation energies of H₂'s reaction with dangling bonds and of the H's loss, with zero-point terms, HSE06 was 0.35 eV off on average (16% of their size). That missed our marks, but beat predicting no change between like cases. The others' mean misses were: HISS 0.36 eV (17%), r²SCAN 0.39 eV (18%). At the Si and Ge of a channel, its barriers counted from H₂ in the gas were on average 0.33 eV too low (21%), and its energies to free an H atom 0.48 eV too high (18%). Some of the measured barriers count from H₂ dissolved in the oxide, which could move that first error by 0.1 eV (6%) either way. Those are all in Si, SiGe, SiC or SiO₂, and no other material's, passivant's or step's energy was checked. r²SCAN's anharmonic X–H stretches were on average 2.6% from 12 measured ones, some of them on free surfaces. That failed our check, as it did no better between like cases than predicting no change. Against 10 measured levels of dangling bonds at Si and SiC under SiO₂, HSE06 was 0.58 eV off on average (28% of the gap). That failed our check, as it did no better between like cases than predicting no change. On Si its +1/0 levels were on average 0.31 eV too low (28%), and its 0/−1 levels 0.13 eV too high (12%). On SiC those of a C adatom over a second-layer C, which may not be the measured centre, were 2.01 eV too high (62%). Against 46 measured levels of main-group defects in bulk crystals, placed in the middle of such stacks' channels, HSE06 gave a value for 43, and was 0.13 eV off on average (7% of the gap). That missed our marks, but beat predicting no change between like cases. Against 24 measured levels of transition metals placed likewise, HSE06 was 0.18 eV off on average (13% of the gap). That passed our check. Against 9 measured levels in insulators, which are less surely assigned, HSE06 gave a value for 7, and was 0.54 eV off on average (8% of the insulator's calculated gap), mostly too low. That missed our marks, but beat predicting no change between like cases. Against 36 measured valence offsets at insulators, HSE06 was 0.73 eV off on average (36% of their size), mostly too low. That missed our marks, but beat predicting no change between like cases. HSE06's isotropic hyperfine couplings were a median of 22% from 9 measured ones. That missed our marks, but beat predicting no change between like cases. This stack's HSE06 barrier for holes from In₀.₅Ga₀.₅As into amorphous Al₂O₃, as a mean over its interfaces, is 1.17 eV (44%) over one laboratory's measurement. This stack's HSE06 barrier for electrons from the valence edge of In₀.₅Ga₀.₅As into amorphous Al₂O₃, as a mean over its interfaces, is 1.76 eV (52%) under the median of 2 laboratories' measurements. A 4×4 k-mesh moved r²SCAN's formation energies of seven defects by up to 0.03 eV (about 1%) in a stack on Si that is 12 Å wide, and a Si vacancy's by 0.18 eV (about 5%) in one of 11 Å. The search for forms had one round unless the method says two, and it can miss a lower one, above all in a glass. After one round, a harder search put some charge over 0.1 eV lower in r²SCAN in 18 of 70 random defects, by 0.55 eV on average (19% of those formation energies) and up to 1.3. After two, a third round did so in 8 of 50 others, by 0.47 eV on average (23% of those formation energies) and up to 1.0. A state with fewer than two unpaired electrons had our DFT code's light search for lower electronic states, and its standard one lowered none of 180 such states. In 139 defects, VASP's r²SCAN levels on the same structures differed by 0.02 eV on average (0.8% of the first layer's HSE06 gap). In 73 cases drawn at random, a wider search from another seed found a passivated form over 0.1 eV lower in r²SCAN for 21, by up to 3.44 eV (74% of its binding energy). In 69 cases, VASP's r²SCAN binding energy on the same structures differed by 0.03 eV on average (0.5%).", "notes": ["In each charge the search preferred forms in which each group stays whole. One with other bonds can be lower.", "In HSE06's charge +2 the passivant has left the defect's own atoms, and bonds to In95, Ga96 and Al171.", "At a level outside the gap of In₀.₅Ga₀.₅As, one of the two charges would in time give its carrier to those bands. It stays at the defect here, since this thin cell's gap is wider or its own atoms hold it.", "With the passivant: In HSE06 these atoms have left their sites in the clean stack, by up to 3.2 Å: in charge +2, +1 and 0, As103. The energies and levels of such a charge include that rearrangement.", "With the passivant: In charge 0 the atoms ended in different forms in HSE06 and r²SCAN, so part of their difference is one of structure."], "conventions": "Edges, levels and orbitals count from each functional's own valence edge of In₀.₅Ga₀.₅As, where that layer comes nearest to the bare defect. A built-in field makes that edge vary with depth, which moves any energy that changes the charge. A binding energy is what it takes to remove the passivant, and a reaction energy is negative where passivation gives energy off. An energy at an edge or at mid-gap has the Fermi level there in In₀.₅Ga₀.₅As, and each defect in its lowest held charge. Atoms keep their numbers in the clean stack, added ones follow those, and z runs across the layers. Each near atom is at its periodic image nearest the defect, so a bond may cross the cell's edge. An IAO charge is an atom's charge in our DFT code's intrinsic atomic orbitals.", "band_edges_eV": {"HSE06": {"In₀.₅Ga₀.₅As": {"valence": 0.0, "conduction": 0.52}, "amorphous Al₂O₃": {"valence": -4.07, "conduction": 1.37}}, "HISS": {"In₀.₅Ga₀.₅As": {"valence": 0.0, "conduction": 0.84}, "amorphous Al₂O₃": {"valence": -4.67, "conduction": 1.84}}, "TASK": {"In₀.₅Ga₀.₅As": {"valence": 0.0, "conduction": 0.83}, "amorphous Al₂O₃": {"valence": -3.77, "conduction": 2.35}}, "r²SCAN": {"In₀.₅Ga₀.₅As": {"valence": 0.0, "conduction": 0.19}, "amorphous Al₂O₃": {"valence": -3.41, "conduction": 0.96}}, "G₀W₀ from HSE06, in the bulk crystal, on HSE06's scale, with no like correction to the defect's levels": {"known_error": "G₀W₀'s edges aren't shown to be better than the hybrids'. It has no vertex terms or vibrations, its gap of Si is 1.41 eV, or 26% over the 1.12 measured at room temperature, and a start from r²SCAN made seven crystals' gaps 6 to 15% narrower.", "In₀.₅Ga₀.₅As": {"valence": -0.53, "conduction": 0.14}}}, "binding_energy_eV": {"against a free NH radical": {"with both in charge +2": {"HSE06": 3.51, "HISS": 3.32}, "with both in charge +1": {"HSE06": 3.61, "HISS": 3.57, "r²SCAN": 3.73}, "with both in charge 0": {"HSE06": 3.42, "HISS": 3.49, "r²SCAN": 3.46}, "at the valence edge": {"HSE06": 3.44, "HISS": 3.57, "r²SCAN": 3.46}, "at mid-gap": {"HSE06": 3.42, "HISS": 3.49, "r²SCAN": 3.46}, "at the conduction edge": {"HSE06": 3.42, "HISS": 3.49, "r²SCAN": 3.46}}}, "reaction_energy_at_mid-gap_eV": {"exchanging atoms with N₂ molecules and H₂ molecules": {"HSE06": 0.05, "HISS": -0.18, "r²SCAN": 0.0}, "from NH₃, giving off H₂": {"HSE06": 1.16, "HISS": 1.04, "r²SCAN": 0.99}}, "effect on the gap of In₀.₅Ga₀.₅As": {"bare, it is neutral across the gap; with the passivant, it has a deep level in the gap": ["HSE06"], "bare, it has a deep level in the gap; with the passivant, it has a deep level in the gap": ["HISS"], "bare, it is neutral across the gap; with the passivant, it is neutral across the gap": ["TASK", "r²SCAN"]}, "lowest_held_charges_as_the_Fermi_level_rises_through_that_gap": {"bare": {"HSE06": ["0"], "HISS": ["+1", "0"], "TASK": ["0"], "r²SCAN": ["0"]}, "passivated": {"HSE06": ["+1", "0"], "HISS": ["+1", "0"], "TASK": ["0"], "r²SCAN": ["0"]}}, "charge_transition_levels_eV": {"bare": {"+2/+1": {"HSE06": -0.19, "HISS": -0.19, "TASK": -0.32}, "+1/0": {"HSE06": -0.18, "HISS": 0.07, "TASK": -0.2, "r²SCAN": -0.34}}, "passivated": {"+2/+1": {"HSE06": -0.3, "HISS": -0.44, "TASK": -0.47, "r²SCAN": -0.43}, "+1/0": {"HSE06": 0.02, "HISS": 0.15, "TASK": -0.02, "r²SCAN": -0.07}}}, "agreement_of_the_functionals": {"spread_of_the_binding_energy_at_mid-gap": "0.07 eV, or 2% of HSE06's binding energy", "all_give_the_reaction_with_the_elements_one_sign": false}, "bare_at_mid-gap_in_HSE06": [{"charge": "0", "net_spin_moment_mu_B": 0, "atoms": [{"atom": "As100", "bonds_angstrom": {"As103": 2.523, "Ga92": 2.531, "In93": 2.626}, "bond_angles_degrees": [96.9, 97.4, 105.5], "iao_charge": -0.14, "iao_charge_in_the_clean_stack": -0.14}, {"atom": "As103", "bonds_angstrom": {"Al171": 2.424, "As100": 2.523, "Ga96": 2.638, "In95": 2.66}, "bond_angles_degrees": [90.1, 107.3, 110.3, 111.0, 115.7, 119.7], "iao_charge": -0.18, "iao_charge_in_the_clean_stack": -0.18}], "distances_across_the_defect_angstrom": {"As100–As103": 2.52}, "largest_move_of_a_host_atom_angstrom": {"within 5 Å": 0.0, "beyond": 0.01}, "included_correction_for_periodic_images_eV": 0.0}], "passivated_in_HSE06": [{"charge": "+2", "net_spin_moment_mu_B": 0, "atoms": [{"atom": "N248", "bonds_angstrom": {"H249": 1.023, "Al171": 1.898, "Ga96": 2.063, "In95": 2.308}, "bond_angles_degrees": [96.3, 96.6, 109.1, 109.4, 118.2, 121.8], "iao_charge": -0.88}, {"atom": "H249", "bonds_angstrom": {"N248": 1.023}, "iao_charge": 0.29}, {"atom": "As100", "bonds_angstrom": {"Ga92": 2.477, "As97": 2.478, "In93": 2.631}, "bond_angles_degrees": [94.0, 97.1, 101.0], "iao_charge": -0.16, "iao_charge_in_the_clean_stack": -0.14}, {"atom": "As103", "bonds_angstrom": {"O191": 2.003, "As104": 2.353, "Al225": 2.558, "Ga96": 2.565}, "bond_angles_degrees": [90.9, 100.9, 102.8, 116.4, 117.2, 123.0], "iao_charge": 0.32, "iao_charge_in_the_clean_stack": -0.18}, {"atom": "In95", "bonds_angstrom": {"N248": 2.308, "As84": 2.611, "As98": 2.642, "As85": 2.693}, "bond_angles_degrees": [91.7, 92.4, 107.9, 113.5, 121.5, 129.7], "iao_charge": 0.43, "iao_charge_in_the_clean_stack": 0.25}, {"atom": "Ga96", "bonds_angstrom": {"N248": 2.063, "As87": 2.497, "As88": 2.525, "As103": 2.565}, "bond_angles_degrees": [95.6, 100.0, 103.4, 104.1, 117.4, 137.7], "iao_charge": 0.3, "iao_charge_in_the_clean_stack": 0.07}, {"atom": "As104", "bonds_angstrom": {"As103": 2.353, "As99": 2.431, "In89": 2.754}, "bond_angles_degrees": [99.9, 103.9, 104.4], "iao_charge": 0.0, "iao_charge_in_the_clean_stack": -0.13}, {"atom": "Al171", "bonds_angstrom": {"O145": 1.771, "O151": 1.845, "O246": 1.851, "N248": 1.898}, "bond_angles_degrees": [83.2, 94.8, 97.0, 114.3, 134.1, 136.0], "iao_charge": 1.28, "iao_charge_in_the_clean_stack": 1.11}], "distances_across_the_defect_angstrom": {"As100–As103": 6.1}, "new_bonds_angstrom": {"In95–N248": 2.31, "Ga96–N248": 2.06, "As97–As100": 2.48, "As103–As104": 2.35, "As103–O191": 2.0, "As103–Al225": 2.56, "Al171–N248": 1.9, "N248–H249": 1.02}, "broken_bonds_angstrom": {"In95–As103": 5.39, "Ga96–As104": 4.32, "As100–As103": 6.1, "As103–Al171": 3.33, "Al171–O191": 3.27, "Al184–O214": 2.65}, "largest_move_of_a_host_atom_angstrom": {"within 5 Å": 3.22, "beyond": 0.24}, "localised_orbitals": [{"eV": 0.8, "spin": "both", "filling": 0.0, "share_on_the_near_atoms": 0.67, "largest_shares": {"As103": 0.26, "O191": 0.11, "Ga96": 0.09, "As87": 0.05}}], "included_correction_for_periodic_images_eV": 0.17}, {"charge": "+1", "net_spin_moment_mu_B": 1, "atoms": [{"atom": "N248", "bonds_angstrom": {"H249": 1.013, "As103": 1.81, "Al171": 1.828}, "bond_angles_degrees": [109.8, 111.8, 112.1], "iao_charge": -0.9}, {"atom": "H249", "bonds_angstrom": {"N248": 1.013}, "iao_charge": 0.28}, {"atom": "As100", "bonds_angstrom": {"Ga92": 2.466, "As97": 2.493, "In93": 2.659}, "bond_angles_degrees": [97.0, 97.1, 98.1], "iao_charge": -0.1, "iao_charge_in_the_clean_stack": -0.14}, {"atom": "As103", "bonds_angstrom": {"N248": 1.81, "Ga96": 2.465, "In95": 2.648}, "bond_angles_degrees": [101.3, 102.6, 136.1], "iao_charge": 0.36, "iao_charge_in_the_clean_stack": -0.18}, {"atom": "Al171", "bonds_angstrom": {"O145": 1.801, "N248": 1.828, "O151": 1.886, "O246": 1.933, "O191": 2.008}, "iao_charge": 1.26, "iao_charge_in_the_clean_stack": 1.11}, {"atom": "Al184", "bonds_angstrom": {"O215": 1.724, "O187": 1.749, "O172": 1.777, "O221": 1.834}, "bond_angles_degrees": [89.8, 90.3, 95.9, 109.8, 127.4, 133.4], "iao_charge": 1.37, "iao_charge_in_the_clean_stack": 1.35}, {"atom": "O214", "bonds_angstrom": {"Al179": 1.806, "Al135": 1.86, "Al113": 1.875}, "bond_angles_degrees": [99.7, 116.2, 126.4], "iao_charge": -0.89, "iao_charge_in_the_clean_stack": -0.86}], "distances_across_the_defect_angstrom": {"As100–As103": 5.03}, "new_bonds_angstrom": {"As97–As100": 2.49, "As103–N248": 1.81, "Al171–N248": 1.83, "N248–H249": 1.01}, "broken_bonds_angstrom": {"As100–As103": 5.03, "As103–Al171": 3.01, "Al184–O214": 2.62}, "largest_move_of_a_host_atom_angstrom": {"within 5 Å": 1.31, "beyond": 0.3}, "hirshfeld_spins": {"As103": 0.5, "N248": 0.13}, "hyperfine_couplings_MHz": [{"atom": "As103", "isotope": "As-75", "isotropic": 27.3, "principal_values": [-169.1, -156.8, 407.7]}, {"atom": "As102", "isotope": "As-75", "isotropic": 110.1, "principal_values": [99.2, 101.6, 129.4]}, {"atom": "As84", "isotope": "As-75", "isotropic": 35.3, "principal_values": [21.9, 23.1, 60.9]}, {"atom": "In95", "isotope": "In-115", "isotropic": -8.2, "principal_values": [-26.7, -24.9, 26.9]}], "localised_orbitals": [{"eV": 0.68, "spin": "down", "filling": 0.0, "share_on_the_near_atoms": 0.79, "largest_shares": {"As103": 0.41, "N248": 0.1}}], "included_correction_for_periodic_images_eV": 0.03}, {"charge": "0", "net_spin_moment_mu_B": 0, "atoms": [{"atom": "N248", "bonds_angstrom": {"H249": 1.008, "Al171": 1.761, "As103": 1.87}, "bond_angles_degrees": [111.9, 112.8, 128.7], "iao_charge": -0.96}, {"atom": "H249", "bonds_angstrom": {"N248": 1.008}, "iao_charge": 0.29}, {"atom": "As100", "bonds_angstrom": {"As97": 2.477, "Ga92": 2.483, "In93": 2.657}, "bond_angles_degrees": [98.1, 98.4, 98.6], "iao_charge": -0.15, "iao_charge_in_the_clean_stack": -0.14}, {"atom": "As103", "bonds_angstrom": {"N248": 1.87, "Ga96": 2.536, "Al114": 2.564, "In95": 2.599}, "bond_angles_degrees": [88.6, 101.4, 108.7, 110.4, 120.7, 122.2], "iao_charge": 0.2, "iao_charge_in_the_clean_stack": -0.18}, {"atom": "Al171", "bonds_angstrom": {"O145": 1.732, "N248": 1.761, "O151": 1.793, "O246": 1.826}, "bond_angles_degrees": [84.0, 101.7, 109.5, 112.6, 117.1, 129.9], "iao_charge": 1.29, "iao_charge_in_the_clean_stack": 1.11}, {"atom": "O137", "bonds_angstrom": {"Al178": 1.781, "Al192": 1.838, "Al138": 2.035}, "bond_angles_degrees": [90.2, 114.1, 148.9], "iao_charge": -0.89, "iao_charge_in_the_clean_stack": -0.89}, {"atom": "Al157", "bonds_angstrom": {"O132": 1.759, "O168": 1.813, "O154": 1.903, "O125": 1.948, "O246": 2.068}, "iao_charge": 1.31, "iao_charge_in_the_clean_stack": 1.31}, {"atom": "O139", "bonds_angstrom": {"Al189": 1.723, "Al223": 1.761}, "bond_angles_degrees": [126.7], "iao_charge": -0.92, "iao_charge_in_the_clean_stack": -0.89}], "distances_across_the_defect_angstrom": {"As100–As103": 5.14}, "new_bonds_angstrom": {"As97–As100": 2.48, "As103–Al114": 2.56, "As103–N248": 1.87, "Al119–O228": 2.07, "O137–Al138": 2.04, "Al157–O246": 2.07, "Al171–N248": 1.76, "N248–H249": 1.01}, "broken_bonds_angstrom": {"As100–As103": 5.14, "As103–Al171": 3.01, "O137–Al157": 2.53, "O139–Al155": 2.62, "Al171–O191": 3.34, "Al184–O214": 2.5}, "largest_move_of_a_host_atom_angstrom": {"within 5 Å": 1.46, "beyond": 0.42}, "included_correction_for_periodic_images_eV": 0.0, "near_atoms_angstrom": {"H249": [-0.18, -0.02, -0.21], "N248": [0.35, -0.53, 0.47], "Al171": [0.65, -0.14, 2.16], "As103": [1.77, -1.49, -0.28], "As100": [-1.95, 2.04, 0.02], "O145": [1.17, 1.5, 2.38], "In95": [0.03, -2.97, -1.52], "Ga92": [-2.92, 0.52, -1.69], "In93": [-0.02, 3.11, -1.45], "O151": [-0.66, -0.51, 3.33], "As84": [-1.53, -1.26, -2.84], "O246": [1.39, -1.69, 2.78], "Ga96": [3.3, 0.07, -1.57], "As87": [1.77, 1.67, -2.81], "Al180": [-0.35, -2.25, 3.24], "Al117": [0.01, 2.77, 2.96], "Al114": [3.01, -2.3, 1.82], "O191": [3.91, -0.89, 2.24], "H105": [-4.47, -0.73, 0.95], "O201": [-1.04, 3.96, 2.37], "As97": [-3.61, 3.87, -0.18], "O154": [0.48, -3.13, 4.57], "Al157": [2.24, -2.39, 4.53], "O132": [3.06, -3.41, 3.37], "As102": [4.39, -3.94, 0.23], "O168": [3.42, -1.08, 4.95], "Al113": [-4.0, 4.52, 2.16], "O137": [1.24, -1.33, 6.6], "Al223": [4.81, 4.49, 2.56], "Al178": [-0.47, -1.02, 6.98], "Al192": [2.99, -0.78, 6.68], "O125": [2.67, -3.28, 6.21], "Al138": [0.97, -3.31, 6.98], "O139": [5.03, 4.3, 4.29], "Al189": [5.78, 5.41, 5.37]}}], "hydrogen's_vibrations_in_r²SCAN": {"charge": "0", "stretches_with_only_that_bond's_atoms_moving_per_cm": [{"bond": "N248–H249", "length_angstrom": 1.009, "with_H": {"harmonic": 3552, "anharmonic_fundamental": 3390}, "with_D": {"harmonic": 2596, "anharmonic_fundamental": 2509}}]}, "higher_forms_with_the_passivant": {"charge +2": {"HSE06": [{"eV_higher": 0.13, "net_spin_moment_mu_B": 0, "new_bonds_angstrom": {"As87–As103": 2.62, "As97–As100": 2.47, "As103–N248": 1.8, "Al171–N248": 1.86, "N248–H249": 1.01}, "broken_bonds_angstrom": {"As87–Ga96": 3.18, "As100–As103": 4.56, "As103–Al171": 3.3, "Al184–O214": 2.72}}], "r²SCAN": [{"eV_higher": 0.17, "net_spin_moment_mu_B": 0, "new_bonds_angstrom": {"As87–As103": 2.78, "As97–As100": 2.49, "As103–N248": 1.79, "Al171–N248": 1.86, "N248–H249": 1.02}, "broken_bonds_angstrom": {"As100–As103": 4.57, "As103–Al171": 3.24, "Al184–O214": 2.71}}, {"eV_higher": 0.24, "net_spin_moment_mu_B": 0, "new_bonds_angstrom": {"As87–As103": 2.55, "As97–As100": 2.49, "As103–N248": 1.82, "Al171–N248": 1.84, "N248–H249": 1.01}, "broken_bonds_angstrom": {"As87–Ga96": 3.36, "As100–As103": 4.56, "As103–Al171": 3.28, "Al184–O214": 2.72}}, {"eV_higher": 0.62, "net_spin_moment_mu_B": 0, "new_bonds_angstrom": {"As87–N248": 2.0, "In93–N248": 2.29, "As97–As100": 2.47, "As103–N248": 1.98, "N248–H249": 1.03}, "broken_bonds_angstrom": {"As87–In93": 3.61, "As100–As103": 4.34, "Al184–O214": 2.72}}, {"eV_higher": 1.23, "net_spin_moment_mu_B": 0, "new_bonds_angstrom": {"In93–N248": 2.28, "As97–As100": 2.4, "As103–N248": 1.86, "N248–H249": 1.02}, "broken_bonds_angstrom": {"As100–As103": 4.59, "Al184–O214": 2.73}}]}, "charge +1": {"HSE06": [{"eV_higher": 0.25, "net_spin_moment_mu_B": 1, "new_bonds_angstrom": {"In95–N248": 2.27, "Ga96–N248": 2.11, "As97–As100": 2.48, "As103–As104": 2.35, "As103–Al225": 2.51, "Al171–N248": 1.91, "N248–H249": 1.02}, "broken_bonds_angstrom": {"In95–As103": 5.27, "Ga96–As104": 4.27, "As100–As103": 5.88, "As103–Al171": 3.3, "Al171–O191": 3.23, "Al184–O214": 2.63}}], "r²SCAN": [{"eV_higher": 0.16, "net_spin_moment_mu_B": 1, "new_bonds_angstrom": {"In95–N248": 2.28, "Ga96–N248": 2.12, "As97–As100": 2.49, "As103–As104": 2.35, "As103–Al225": 2.52, "Al171–N248": 1.91, "N248–H249": 1.02}, "broken_bonds_angstrom": {"In95–As103": 5.26, "Ga96–As104": 4.27, "As100–As103": 5.87, "As103–Al171": 3.31, "Al171–O191": 3.24, "Al184–O214": 2.62}}, {"eV_higher": 0.19, "net_spin_moment_mu_B": 1, "new_bonds_angstrom": {"In93–N248": 2.26, "As97–As100": 2.49, "As100–N248": 1.94, "Al117–N248": 2.01, "N248–H249": 1.03}, "broken_bonds_angstrom": {"In93–As100": 3.46, "As100–As103": 4.76}}, {"eV_higher": 0.24, "net_spin_moment_mu_B": 1, "new_bonds_angstrom": {"As97–As100": 2.5, "As103–N248": 1.83, "Al171–N248": 1.86, "N248–H249": 1.02}, "broken_bonds_angstrom": {"As100–As103": 4.92, "As103–Al171": 2.96, "Al184–O214": 2.64}}, {"eV_higher": 0.5, "net_spin_moment_mu_B": 1, "new_bonds_angstrom": {"Ga96–N248": 2.1, "As97–As100": 2.55, "As103–N248": 1.93, "Al171–N248": 1.96, "N248–H249": 1.02}, "broken_bonds_angstrom": {"Ga96–As103": 3.52, "As100–As103": 3.07, "Al184–O214": 2.55}}, {"eV_higher": 1.05, "net_spin_moment_mu_B": 1, "new_bonds_angstrom": {"As97–As100": 2.59, "As100–N248": 1.9, "Al117–N248": 1.98, "Al119–O228": 2.22, "Al171–N248": 2.13, "O219–Al236": 2.24, "N248–H249": 1.02}, "broken_bonds_angstrom": {"In93–As100": 4.17, "As100–As103": 4.7, "Al171–O191": 3.42}}, {"eV_higher": 1.37, "net_spin_moment_mu_B": 1, "new_bonds_angstrom": {"In93–N248": 2.31, "As97–As100": 2.42, "As103–N248": 1.86, "N248–H249": 1.02}, "broken_bonds_angstrom": {"As100–As103": 4.59, "Al184–O214": 2.7}}, {"eV_higher": 1.42, "net_spin_moment_mu_B": 1, "new_bonds_angstrom": {"As100–N248": 1.9, "As103–N248": 1.84, "N248–H249": 1.02}, "broken_bonds_angstrom": {"As100–As103": 3.55}}]}, "charge 0": {"HSE06": [{"eV_higher": 0.08, "net_spin_moment_mu_B": 0, "new_bonds_angstrom": {"As97–As100": 2.5, "As103–Al114": 2.65, "As103–N248": 1.86, "Al171–N248": 1.8, "N248–H249": 1.01}, "broken_bonds_angstrom": {"As100–As103": 5.16, "As103–Al171": 2.9}}], "r²SCAN": [{"eV_higher": 0.08, "net_spin_moment_mu_B": 0, "new_bonds_angstrom": {"In93–N248": 2.26, "As97–As100": 2.49, "As100–N248": 1.92, "Al117–N248": 1.99, "N248–H249": 1.04}, "broken_bonds_angstrom": {"In93–As100": 3.46, "As100–As103": 4.39}}, {"eV_higher": 0.71, "net_spin_moment_mu_B": 0, "new_bonds_angstrom": {"Ga96–N248": 1.91, "As103–N248": 1.86, "N248–H249": 1.02}, "broken_bonds_angstrom": {"Ga96–As103": 3.48}}, {"eV_higher": 1.25, "net_spin_moment_mu_B": 0, "new_bonds_angstrom": {"As100–N248": 1.9, "As103–N248": 1.83, "N248–H249": 1.01}, "broken_bonds_angstrom": {"As100–As103": 3.5}}]}}, "charges_tried_and_not_held_with_the_passivant": {"r²SCAN": {"+4": "the charge or a change of bonds went elsewhere in the stack", "+3": "the charge or a change of bonds went elsewhere in the stack"}}, "run_times": ["r²SCAN relaxation in our DFT code, 10 runs (247 atoms): 98 to 838 s each on 16 vCPUs (AMD EPYC).", "search of the defect's forms with the learned potential PET-MAD, 4 runs (247 to 249 atoms): 222 to 796 s each on 16 vCPUs (AMD EPYC).", "r²SCAN single point with a search for lower states in our DFT code, 3 runs (247 atoms): 100 to 141 s each on 32 vCPUs (AMD EPYC).", "r²SCAN rough single points on the proposed forms in our DFT code, 9 runs (247 to 249 atoms): 123 to 517 s each on 16 vCPUs (AMD EPYC, AMD EPYC 9755, Intel Xeon, Intel Xeon 6975P-C, Intel Xeon Platinum 8488C).", "relaxations with a learned potential, and not DFT, 10 runs (247 to 249 atoms): 6 to 13 s each on one shared H100.", "HSE06 relaxation in our DFT code, 4 runs (247 atoms): 217 to 1,009 s each on 32 vCPUs (AMD EPYC).", "HSE06 single point with a search for lower states in our DFT code, 3 runs (247 atoms): 49 to 54 s each on one H200.", "HSE06 single point with a search for lower states in our DFT code, 4 runs (247 to 249 atoms): 52 to 61 s each on one H100.", "HISS single point with a search for lower states in our DFT code, 4 runs (247 atoms): 69 to 81 s each on one H200.", "TASK single point with a search for lower states in our DFT code, 4 runs (247 atoms): 102 to 189 s each on 32 vCPUs (AMD EPYC, Intel Xeon).", "r²SCAN relaxation in our DFT code, 43 runs (247 to 249 atoms): 15 to 48 s each on one H100.", "r²SCAN single point with a search for lower states in our DFT code, 5 runs (249 atoms): 15 to 54 s each on one H100.", "HSE06 relaxation in our DFT code, 6 runs (249 atoms): 28 to 51 s each on one H100.", "HISS single point with a search for lower states in our DFT code, 3 runs (249 atoms): 72 to 104 s each on one H100.", "TASK single point with a search for lower states in our DFT code, 3 runs (249 atoms): 15 to 21 s each on one H100.", "r²SCAN displacements of hydrogen in our DFT code (249 atoms): 381 s on 16 vCPUs (AMD EPYC)."]}